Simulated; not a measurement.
{"formula": "Al2CS", "space_group": "I-42d", "property": "quasiparticle band gap", "method": {"name": "G₀W₀ from r²SCAN, without phonons or spin–orbit coupling", "program": "dft", "known_error": "In our tests on 44 semiconductors without heavy atoms, none an oxide, G₀W₀ from r²SCAN missed the measured band gap by 0.15 eV on average, and was more often too wide."}, "notes": ["The DFT code gives the quasiparticle levels, and our own scripts extrapolate them in plane waves and k-points and interpolate them onto a denser mesh of k-points.", "Coordinates of k are in the reciprocal axes of the conventional cell."], "caution": "Some of these results are doubtful; see the notes after them.", "structure": {"cell": {"a": 5.015, "c": 9.68}, "sites": [["Al", "8d", 0.1762, 0.25, 0.125], ["C", "4a", 0, 0, 0], ["S", "4b", 0, 0, 0.5]], "relaxed_in": "r²SCAN", "starting_structure": "a calculated one from the Open Quantum Materials Database"}, "values": {"band_gap_eV": 2.97, "gap_type": "direct, or nearly so", "valence_top_at": "Γ", "conduction_bottom_at": "Γ", "least_direct_gap_eV": 2.97, "numerical_error_eV": 0.07, "quasiparticle_weight_at_valence_top": 0.78, "quasiparticle_weight_at_conduction_bottom": 0.82, "gap_between_the_same_states_in_r²SCAN_eV": 2.07, "gap_between_the_same_states_with_bare_exchange_eV": 8.3}, "ground_state": {"method": "r²SCAN", "program": "dft", "energy_above_hull_meV_per_atom": 0, "band_gap_eV": 2.07, "magnetic_order": "none"}, "notes_on_the_results": {"notes": ["Other k-points, in another valley or along a flat band, lie so near an edge in energy that whether the gap is direct is too close to tell. Taken at face value, the valence band is 0.01 eV lower at a point near k = (0.17, 0.17, 0) than at Γ.", "On 128 k-points, with the screening and the empty bands cut off at 100 eV, G₀W₀'s gap is an unconverged 2.64 eV. Extrapolating the mesh, from 64 and 128 points, changes that by 0.00 eV. Extrapolating the basis, by runs with harder PAW files and cutoffs of up to 260 eV on a coarser mesh, and by a remainder that is fitted to higher cutoffs in small cells, changes it by +0.33 eV. The numerical error is about ±0.07 eV, mostly from the basis."]}, "run_times": {"this_property": ["G₀W₀@r²SCAN quasiparticle energies with their ground state, 7 runs (8 atoms): from 7 s (2×2×2 k-mesh, 292 bands, 100 eV screening cutoff) to 69 s (128 k-points, 292 bands, 100 eV screening cutoff) on 4 vCPUs, summing to 3.0 min.", "r²SCAN single point with band energies (8 atoms, 75 k-points, bands at 17 k-points): 5 s on 4 vCPUs (AMD EPYC).", "Together these used 12 vCPU-minutes."]}}